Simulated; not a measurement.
{"formula": "Ce3Ga3Ge2O10S3", "space_group": "P-62c", "property": "relaxed structure and ground state", "method": {"name": "vdW-DF-cx", "program": "VASP 6.6.1", "in_general": "The crystal is relaxed with density functional theory in VASP, a plane-wave PAW code, using vdW-DF-cx, a nonlocal van der Waals functional, with spin. DFT starts from a learned potential's guess (PET-MAD or PET-OMat) where that lies near the starting structure, and from the starting structure too where the guess goes far. A few collinear magnetic orders are tried wherever a moment survives, and the relaxation keeps the starting symmetry unless such an order lowers it. All this is at 0 K, for perfectly ordered crystals, without zero-point energy, spin–orbit coupling or a Hubbard U. VASP gives the energies, forces and stresses, and our own optimiser moves the atoms and the cell, with the stress corrected for the finite cutoff.", "caveats": ["A partly filled f shell can have several states, which VASP didn't search, so this one may not be the lowest. We haven't tested this functional against measurements on such crystals.", "The ground state's runs didn't search the filling of the open d or f shell, so a state of lower energy, perhaps with a gap, may have been missed.", "The starting structure is from Yan et al., Dalton Transactions, 2025, doi:10.1039/d5dt01100k."]}, "notes": ["Ce's 4f electrons are in the valence. Functionals often place such levels poorly, and we haven't tested vdW-DF-cx on them.", "A partly filled f shell can have several states, which VASP didn't search, so this one may not be the lowest. We haven't tested this functional against measurements on such crystals."], "caution": "Some of these results are doubtful; see the notes after them.", "values": {"volume_Å3_per_atom": 15.39, "density_g_per_cm3": 5.3, "formation_energy_eV_per_atom": -2.152, "band_gap_eV": 0.0, "magnetic_order": "ferromagnetic", "net_spin_moment_μB_per_formula_unit": 3.0, "largest_atomic_spin_moment_μB": 0.91}, "structure": {"cell": {"a": 10.078, "c": 7.348}, "sites": [["Ce", "6h", 0.0288, 0.3825, 0.25], ["Ga", "6g", 0.808, 0, 0], ["Ge", "4f", "1/3", "2/3", 0.0061], ["O", "2c", "1/3", "2/3", 0.25], ["O", "6g", 0.1785, 0, 0], ["O", "12i", 0.1587, 0.5017, 0.5381], ["S", "6h", 0.0188, 0.6873, 0.25]], "relaxed_in": "vdW-DF-cx", "starting_structure": "a measured one, from a paper's table", "before_relaxation": {"space_group": "P-62c", "cell": {"a": 10.099, "c": 7.474}, "sites": [["Ce", "6h", 0.0232, 0.3805, 0.25], ["Ga", "6g", 0.8097, 0, 0], ["Ge", "4f", "1/3", "2/3", 0.0131], ["O", "2c", "1/3", "2/3", 0.25], ["O", "6g", 0.177, 0, 0], ["O", "12i", 0.1599, 0.5038, 0.5337], ["S", "6h", 0.014, 0.6902, 0.25]]}}, "notes_on_the_results": {"notes": ["Relaxed Ce₃Ga₃Ge₂O₁₀S₃: space group P-62c, 42 atoms in the primitive cell, 15.39 Å³ per atom, 5.30 g/cm³", "Neighbours: Ce has 7 O at 2.32 to 2.97 Å and 2 S at 3.12 and 3.15 Å [1 more S at 3.85 Å]. Ga has 2 O at 1.87 Å (113° apart) and 2 S at 2.26 Å [GaO₂S₂ tetrahedron, angles 105 to 113°]. Ge has 4 O (3 at 1.74 and 1 at 1.79 Å) [GeO₄, with angles of 101 and 117°]. O1 has 2 Ge at 1.79 Å (180° apart) and 3 Ce at 2.97 Å. O2 has 2 Ga at 1.87 Å (127° apart) and 2 Ce at 2.66 Å. O3 has 1 Ge at 1.74 Å and 2 Ce at 2.32 and 2.46 Å. S has 2 Ga at 2.26 Å (109° apart) and 2 Ce at 3.12 and 3.15 Å. The shortest Ga–Ga distance is 3.35 Å, Ce–Ge 3.47 Å, Ge–Ge 3.59 Å, Ce–Ga 3.59 Å and Ce–Ce 3.71 Å.", "Formation energy: −2.152 eV per atom, from fcc Ce (space group Fm-3m), α-Ga (space group Cmce), Ge (space group Fd-3m), O₂ molecules and orthorhombic S₈ (space group Fddd).", "Magnetism: undecided, since a doubled cell would be over our limit of 80 atoms, and so no order that alternates from cell to cell was tried. The results here are for the lowest order that was found without doubling the cell, which is ferromagnetic, with a net moment of 3.00 μB per formula unit (μ₀M = 0.108 T). There too, the lowest states are too close to rank with confidence. The moments within atomic spheres, whose radii are about 0.4 of each atom's shortest bond and so grow with it, are Ce 0.91 μB.", "This is the lowest state found from five collinear starts. On the structure relaxed from parallel spins, rougher runs with fewer k-points give the states these energies in meV per Ce, by the share of Ce–Ce pairs that are opposed: parallel, 0; none at 3.73 Å and 2/3 at 5.10 Å, +2.8; 2/3 at 3.73 Å and 2/3 at 5.10 Å, +24; all at 3.73 Å and none at 5.10 Å, +32. The list leaves out the state without moments, which lies at +229.", "Band gap (vdW-DF-cx): none, or under 0.05 eV. Its Fermi level lies about 0.2 eV above a gap of about 2.9 eV, with 6 electrons between them for every 42 atoms. The density of states at the Fermi level, averaged over about 0.1 eV, is 1.17 per eV per atom. Its spin polarisation is 100%, in favour of the majority spin. It is on the verge of being a half-metal, and isn't counted as one: the minority spin has a gap of 3.14 eV, with the Fermi level within 0.05 eV of its upper edge."]}, "run_times": {"this_calculation": ["The learned potential PET-MAD, first guess at the structure, which DFT may not use (42 atoms): 15 s on 4 vCPUs (AMD EPYC).", "VASP, vdW-DF-cx single point, 8 runs (42 atoms): from 4.1 min (36 k-points, light settings) to 5.0 h (96 k-points, spin-polarised) on 32 vCPUs, summing to 11 h.", "The learned potential PET-OMat, finite-difference Hessian to precondition DFT's relaxation, 3 runs (42 atoms): 9 to 17 s each on 4 vCPUs (AMD EPYC), summing to 37 s.", "VASP, vdW-DF-cx relaxation, 2 runs (42 atoms, spin-polarised, 3 steps): 36 min (36 k-points) and 50 min (96 k-points) on 32 vCPUs (AMD EPYC).", "VASP, vdW-DF-cx relaxation, unfinished (42 atoms, 96 k-points, spin-polarised): 10 h on 32 vCPUs (AMD EPYC).", "VASP, vdW-DF-cx single point with band energies (42 atoms, 96 k-points, bands at 56 k-points, spin-polarised): 48 min on 32 vCPUs (AMD EPYC).", "Together these used 750 vCPU-hours."]}}